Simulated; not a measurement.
{"formula": "GaAl3O6", "space_group": "P-1", "property": "point defect", "of": {"defect": "N on O's site", "site": ["O", "2i", 0.2577, 0.5078, 0.003]}, "method": {"name": "HSE06 supercell at one k-point, with the atoms relaxed from where r²SCAN left them after a search in PBEsol, and corrected for its size, with r²SCAN's changes of energy in a larger supercell of 240 atoms", "program": "VASP 6.6.1, with our DFT code for the band gap and the permittivities, and pydefect 0.10.1 for the correction", "known_error": "Only two deep acceptors' levels were checked, which were 0.06 and 0.13 eV deeper than measured; those tests had no larger supercell and no relaxation in the hybrid."}, "notes": ["Only the nearest neighbours are listed, so longer bonds may be left out. An element's sites are numbered in the order in which the structure lists them.", "The remaining notes are on the crystal's structure and ground state.", "The gap in r²SCAN is typically 20 to 30% too narrow, by our tests."], "caution": "Some of these results are doubtful; see the notes after them.", "structure": {"cell": {"a": 5.67, "b": 5.864, "c": 6.13, "alpha": 76.17, "beta": 76.28, "gamma": 89.99}, "sites": [["Ga", "2i", 0.2041, 0.2051, 0.181], ["Al", "2i", 0.2035, 0.7043, 0.1822], ["Al", "2i", 0.3173, 0.0799, 0.6822], ["Al", "2i", 0.3179, 0.579, 0.6813], ["O", "2i", 0.1093, 0.3299, 0.6803], ["O", "2i", 0.1165, 0.8329, 0.6678], ["O", "2i", 0.2577, 0.5078, 0.003], ["O", "2i", 0.2586, 0.9907, 0.0034], ["O", "2i", 0.433, 0.6613, 0.3453], ["O", "2i", 0.4389, 0.1643, 0.3518]], "relaxed_in": "r²SCAN", "starting_structure": "an ordered model of a disordered alloy, made by putting other elements into a structure from the Materials Project or the Crystallography Open Database and relaxing it with the learned potential PET-OMat"}, "values": {"host_band_gap_eV": 5.8, "stable_charges": [1, 0, -1], "transition_levels": [{"charges": "+1/0", "above_valence_band_eV": 1.38, "below_conduction_band_eV": 4.42}, {"charges": "0/-1", "above_valence_band_eV": 3.19, "below_conduction_band_eV": 2.62}], "capture_of_a_carrier": {"charge_before": -1, "captures": "hole", "zero_phonon_line_eV": 3.19, "relaxation_energy_eV": 1.22, "mean_phonon_energy_meV": 79, "huang_rhys_factor": 15.5, "classical_barrier_to_nonradiative_capture_eV": 0.79, "emission_peak_if_radiative_eV": 1.96, "emission_width_at_300_K_eV": 0.77}}, "ground_state": {"method": "r²SCAN", "program": "our DFT code", "energy_above_hull_meV_per_atom": 12, "magnetic_order": "none"}, "notes_on_the_results": {"notes": ["Charges from +1 to −1 were calculated, in a supercell of 120 atoms whose images lie 10.2 Å apart. There, at one mean-value k-point, away from Γ, VASP relaxed 102 defect structures with PBEsol, and then, with r²SCAN, the best at each charge that the defect held. A relaxation stops, often at its first step in the second functional, once it is predicted to gain under 4 meV more in the first or 8 meV in the second, and that gain is counted. One that runs out of steps may have up to 50 meV left. The size correction (after Kumagai and Oba) uses a static permittivity of 8.2 to 9.6 by axis. Each of three sites of O had its own search through the charges. The numbers here are for the site O3, on which the defect costs least in r²SCAN, to within 0.05 eV, at a charge of 0. Of the six sites that O has, only three were calculated.", "VASP then relaxed the perfect cell and three of the defect's structures in HSE06, on the same lattice. The perfect cell's atoms moved by up to 0.01 Å, which gained 0.03 eV, and the defect's structures were given the same moves beforehand. The valence-band top is the perfect cell's highest level, moved by r²SCAN's step from its k-point to the true top. The gap of 5.80 eV is HSE06's by our DFT code on r²SCAN's structure, plus the 0.04 eV by which relaxing widened it at the cell's k-point.", "With r²SCAN, VASP also relaxed the states that are stable or nearly so in a larger supercell, of 240 atoms whose images lie 14.1 Å apart, and corrected them likewise. That changed their energies by −0.02 eV at +1, 0.00 eV at 0 and −0.02 eV at −1. HSE06 wasn't run in that cell, and its energies at those charges are given the same changes.", "As the Fermi level rises through the gap, the defect's charge goes from +1 to 0, then −1. (+1/0) lies 1.38 eV above the valence-band top and 4.42 eV below the conduction-band bottom. (0/−1) lies 3.19 eV above the valence-band top and 2.62 eV below the conduction-band bottom.", "Counting from the valence-band top, the study from r²SCAN's energies, in HSE06's gap of 5.76 eV on r²SCAN's structure, has (+1/0) at 1.20 eV; (0/−1) at 3.30 eV.", "At a charge of −1, it has 2 Al at 1.74 to 1.80 Å and 1 Ga at 1.78 Å, where O had 2 Al at 1.75 to 1.86 Å and 1 Ga at 1.82 Å. At a charge of 0, with one unpaired electron and 80% of the atoms' spin on one N, it has 2 Al at 1.83 to 1.91 Å and 1 Ga at 1.86 Å, where O had 2 Al at 1.75 to 1.86 Å and 1 Ga at 1.82 Å. At a charge of +1, it has 1 O at 1.55 Å, 2 Al at 1.91 to 2.00 Å and 1 Ga at 1.93 Å, where O had 2 Al at 1.75 to 1.86 Å and 1 Ga at 1.82 Å, and lies 0.6 Å off the site.", "The defect's own relaxation in HSE06 gained 0.01 eV at +1, 0.01 eV at 0 and 0.01 eV at −1.", "At a charge of −1 the defect can capture a hole from the valence-band top, which frees 3.19 eV. The atoms then move, by 1.6 amu^½ Å in mass-weighted distance, and give 1.22 eV to phonons, so the emission peaks at 1.96 eV. Of that relaxation, 0.40 eV is the correction for the cell's size, mostly for the ions' polarisation beyond it. The motion and its forces are only those within the cell. By the forces that set off that motion, the phonons' mean energy is 79 meV, and so the Huang–Rhys factor is 16. That makes the band 0.73 eV wide at half its height in the cold, and 0.77 eV at 300 K. The two states' parabolas cross 0.79 eV up, which is the classical barrier to capture without light. Any error in HSE06's gap passes into these energies. Stiff modes rule the phonons' mean energy, so the Huang–Rhys factor is a lower bound. In our one test, HSE06 put the emission of C in GaN 0.6 eV too low.", "The levels on the other sites are only for information, and are from r²SCAN's energies in the first supercell, counted from HSE06's valence-band top. On O6 it costs 0.09 eV less in mid-gap, and has (+3/+2) at 0.22 eV; (+2/0) at 0.89 eV; (0/−1) at 2.04 eV. On O2 it costs 0.15 eV more in mid-gap, and has (+3/+2) at 0.15 eV; (+2/0) at 1.15 eV; (0/−1) at 3.10 eV.", "HSE06 often makes so wide a gap too narrow, by a few tenths of an eV or, in the widest, by over 2 eV, so levels may lie further from one edge or both than is given, and one just inside the true gap may be missed."]}, "run_times": {"this_property": ["Our DFT code, r²SCAN single point (20 atoms, 48 k-points): 9 s on 4 vCPUs (Intel Xeon 6975P-C).", "Our DFT code, HSE06 single point with band energies (20 atoms, 36 k-points, bands at 6 k-points): 82 s on 16 vCPUs (AMD EPYC).", "Our DFT code, r²SCAN single point with band energies (20 atoms, 100 k-points, bands at 4 k-points): 10 s on 4 vCPUs (AMD EPYC 9R45).", "Our DFT code, r²SCAN DFPT Γ-point phonons, permittivity and Born charges with their ground state (20 atoms, 48 k-points, further k-points of its own for the field's response): 4 s on one H100 GPU.", "pydefect, finite-size charge corrections, 106 runs: 2 to 4 s each on 4 vCPUs, summing to 4.7 min.", "Its runs, timed or not, include those on the perfect crystal, and the semilocal search for the defect's structures."]}}